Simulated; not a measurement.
{"formula": "CsBiHg2S4", "space_group": "I222", "property": "refractive index and optical absorption", "method": {"name": "r²SCAN with spin–orbit coupling, by independent particles, with the shift that would give HSE06's gap without the coupling, and without excitons, local fields or phonons", "program": "dft", "known_error": "In our tests it missed 15 measured gaps of compounds of Tl, Pb or Bi by 0.4 eV on average, mostly too low, and eight refractive indices were 4% too high."}, "notes": ["Each transition is smeared by 0.1 eV, which limits how well an onset is placed.", "The remaining notes are on the crystal's structure and ground state.", "Without spin–orbit coupling, the gap in r²SCAN+rVV10 of a compound of Pb, Bi or Po can be far wider than the real one, as it is in PbTe and Bi₂Te₃.", "With spin–orbit coupling a gap in r²SCAN+rVV10 is usually too narrow, so it needn't be nearer the real one than the gap without."], "structure": {"cell": {"a": 6.929, "b": 8.097, "c": 8.852}, "sites": [["Cs", "2a", 0, 0, 0], ["Bi", "2c", 0, 0, 0.5], ["Hg", "4j", 0, 0.5, 0.1841], ["S", "8k", 0.2363, 0.1815, 0.3189]], "relaxed_in": "r²SCAN+rVV10", "starting_structure": "a calculated one from the Alexandria database"}, "values": {"refractive_index_at_long_wavelengths": 2.55, "electronic_permittivity": 6.5, "refractive_index_at_589_nm": 3.11, "refractive_index_at_589_nm_by_polarisation": {"along a": 3.49, "along b": 3.01, "along c": 2.8}, "birefringence_at_long_wavelengths": 0.442, "birefringence_at_589_nm": 0.686, "abbe_number": null, "onset_of_direct_absorption_at_1_per_μm_eV": 1.85, "onset_above_band_gap_eV": 0.08, "onset_of_direct_absorption_at_10_per_μm_eV": 2.16, "direct_absorption_at_589_nm_per_μm": 8.3, "efficiency_of_an_ideal_solar_cell_0.5_μm_thick_by_direct_absorption_percent": 24.6}, "ground_state": {"method": "r²SCAN+rVV10", "program": "dft", "energy_above_hull_meV_per_atom": 96, "magnetic_order": "none"}, "notes_on_the_results": {"notes": ["Every transition is moved up by 0.45 eV, which without the coupling would make the least direct gap 2.14 eV, as in HSE06. The coupling narrows r²SCAN's least direct gap by 0.33 eV, to 1.37 eV, which the shift makes 1.82 eV. It narrows r²SCAN's band gap by 0.30 eV, and the same change turns the 2.07 eV in HSE06 into 1.76 eV.", "The polarisations' onsets lie close together: their spread, from where one reaches 1 per μm to where all do, is 0.05 eV.", "Up to 9 eV, the mean ε₂, smoothed by 0.1 eV, has peaks of 4.1 at 2.4 eV, 5.3 at 3.2 eV and 8.1 at 5.3 eV.", "Light of 589 nm lies above the direct gap, so the index there is the real part of a complex one, which we haven't tested and which can change fast with the wavelength. The mean index doesn't rise from 656 nm to 486, where it is 3.03 and 2.38, so it has no Abbe number.", "Sunlight (AM1.5G) offers 20.7 mA/cm² above the band gap of 1.76 eV, of which a film 500 nm thick on a mirror, with no reflection at its front, absorbs 18.3 by direct transitions. With only the radiative loss of a perfect absorber with that gap, a film's efficiency would be 24.6%.", "Without the coupling, by the same functional and shift, absorption would reach 1 per μm at 2.15 eV, which is 0.08 eV above its band gap of 2.07 eV; the index at 589 nm would be 2.89; a film's efficiency would be 18.3%."]}, "run_times": {"this_property": ["r²SCAN single point, 2 runs (8 atoms): 14 s (45 k-points) and 24 s (192 k-points) on 4 vCPUs (Intel Xeon).", "r²SCAN single point with band energies, 4 runs (8 atoms, 45 k-points): from 15 s (bands at 22 k-points) to 27 s (bands at 53 k-points) on 4 vCPUs (Intel Xeon), summing to 76 s.", "HSE06 single point with band energies (8 atoms, 45 k-points, bands at 8 k-points): 35 s on 16 vCPUs (Intel Xeon).", "r²SCAN+SOC single point with band energies (8 atoms, 45 k-points, with a search for the band edges over many further k-points): 47 s on 16 vCPUs (Intel Xeon).", "r²SCAN+SOC single point with independent-particle optics (8 atoms, 45 k-points, 2,880-point k-mesh for the optics, 176 bands): 10 min on 16 vCPUs (Intel Xeon).", "r²SCAN single point with independent-particle optics (8 atoms, 45 k-points, 2,880-point k-mesh for the optics, 88 bands): 91 s on 16 vCPUs (Intel Xeon).", "r²SCAN single point with independent-particle optics (8 atoms, 4×4×4 k-mesh, 88 bands, k·p interpolation between the k-points): 51 s on 4 vCPUs (Intel Xeon).", "Together these used 3.7 vCPU-hours."]}}